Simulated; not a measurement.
{"formula": "KNa2AgCl4", "space_group": "Cmcm", "property": "spin–orbit splittings at the band edges", "method": {"name": "r²SCAN with spin–orbit coupling", "program": "dft", "known_error": "In our tests on 11 semiconductors with no atom heavier than tellurium, r²SCAN's split-off energies were typically 5% under the measured ones (in Carrier and Wei, arXiv:cond-mat/0403409), while its gaps are usually too narrow, and its spin splittings have had only one test against measurement (Sakano et al., arXiv:1205.3005)."}, "notes": ["The bands, and so the gap, were made self-consistent with spin–orbit coupling, with no atom moved.", "The crystal has an inversion, which with time reversal keeps every level twofold, so no band's spins are split.", "The remaining notes are on the crystal's structure and ground state.", "r²SCAN+rVV10 puts Cu's and Ag's filled d levels too high, so such a compound's gap is typically 1 to 2 eV too narrow, and can close."], "values": {"r²SCAN_gap_without_the_coupling_eV": 3.76, "r²SCAN_gap_with_the_coupling_eV": 3.71, "valence_top_at": "Γ", "conduction_bottom_at": "Γ", "valence_spin_splitting_meV": 0, "valence_spin_splitting_coefficient_α_eV_Å": 0, "conduction_spin_splitting_meV": 0, "conduction_spin_splitting_coefficient_α_eV_Å": 0}, "structure": {"cell": {"a": 4.102, "b": 13.793, "c": 13.88}, "sites": [["K", "4c", 0, 0.1339, 0.25], ["Na", "8f", 0, 0.3753, 0.0487], ["Ag", "4c", 0, 0.8616, 0.25], ["Cl", "4a", 0, 0, 0], ["Cl", "4c", 0, 0.4686, 0.25], ["Cl", "8f", 0, 0.2593, 0.6116]], "relaxed_in": "r²SCAN+rVV10", "starting_structure": "a calculated one from the Alexandria database"}, "ground_state": {"method": "r²SCAN+rVV10", "program": "dft", "energy_above_hull_meV_per_atom": 47, "magnetic_order": "none"}, "notes_on_the_results": {"notes": ["Without the coupling, the valence edge at Γ has three levels within 62 meV. With it, the second pair of levels there lies 68 meV lower than the first, and the third 90 meV lower. The closest fit to one threefold level has a split-off energy of 57 meV, with the reverse of the coupling's sign in p orbitals. That doesn't count as a value, since without the coupling another level lies only 267 meV beyond them, and may be among those pairs.", "Without the coupling, the conduction edge isn't a threefold level that lies clear of the other bands, so it gets no split-off energy."]}, "run_times": {"this_property": ["r²SCAN single point, 2 runs (16 atoms): 11 s (24 k-points) and 22 s (96 k-points) on 4 vCPUs (Intel Xeon).", "r²SCAN single point with band energies (16 atoms, 24 k-points, bands at 60 k-points): 14 s on 16 vCPUs (Intel Xeon).", "r²SCAN single point with band energies (16 atoms, 24 k-points, bands at 6 k-points): 17 s on 4 vCPUs (Intel Xeon).", "r²SCAN+SOC single point with band energies (16 atoms, 24 k-points, with a search for the band edges over many further k-points): 18 s on 16 vCPUs (Intel Xeon).", "Together these used 12 vCPU-minutes."]}}